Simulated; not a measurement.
{"formula": "Pd8Pt2Bi", "space_group": "C2/m", "property": "relaxed structure and formation energy", "method": {"name": "r²SCAN", "program": "our DFT code", "known_error": "On alloys and other crystals with few anions or none in our tests, it missed measured formation enthalpies by 0.05 eV per atom and volumes by 1.5% on average. Its competing phases and elements may have used any of our builds. Put on one zero, their energies agreed within 0.13 meV per atom in nine of ten, but about one magnetic run in fifty ended in another state."}, "notes": ["A learned potential took the relaxation's first steps, and DFT finished it. No distortion of lower symmetry was looked for, except any that an order of spins or orbitals brings, so the crystal may be unstable against one.", "The values with spin–orbit coupling rest on a further run, with no atom moved. All the others leave it out. In our tests on six compounds, our DFT code and VASP differed by 0.01 eV per atom on average in the coupling's effect on the formation energy.", "The hull is built from a list of measured and predicted phases of these elements, in the same method. Most of those were relaxed by a learned potential and then loosely by DFT, which in a few left the potential's cell as it was.", "In our tests the cohesive energies of 22 transition metals missed by 0.4 eV per atom on average, and a compound carries its elements' errors in proportion.", "Without spin–orbit coupling, which lowers free atoms of Tl, Pb, Bi and Po, the cohesive energy is too high.", "The states at the Fermi level are averaged over about 0.1 eV.", "A label such as Pd1 counts that element's sites, in the structure's order.", "The formation energy is relative to fcc Pd (ferromagnetic in r²SCAN, unlike the real metal; the moments lower that metal by about 10 meV per Pd atom), fcc Pt and rhombohedral Bi.", "Our list of phases has no other structure of this formula, so none was compared."], "structure": {"cell": {"a": 14.368, "b": 4.001, "c": 6.198, "beta": 104.16}, "sites": [["Pd", "4i", 0.0927, 0, 0.4588], ["Pd", "4i", 0.1848, 0, 0.9086], ["Pd", "4i", 0.3614, 0, 0.8139], ["Pd", "4i", 0.4522, 0, 0.277], ["Pt", "4i", 0.2729, 0, 0.3667], ["Bi", "2a", 0, 0, 0]], "relaxed_in": "r²SCAN", "before_relaxation": {"source": "a calculated one from the Alexandria database", "space_group": "C2/m", "cell": {"a": 14.491, "b": 4.041, "c": 6.266, "beta": 104.3}, "sites": [["Pd", "4i", 0.093, 0, 0.4593], ["Pd", "4i", 0.1849, 0, 0.9097], ["Pd", "4i", 0.3612, 0, 0.8123], ["Pd", "4i", 0.4523, 0, 0.2768], ["Pt", "4i", 0.273, 0, 0.3663], ["Bi", "2a", 0, 0, 0]]}}, "values": {"formation_energy_eV_per_atom": -0.108, "energy_above_hull_meV_per_atom": 15, "cohesive_energy_eV_per_atom": 4.33, "band_gap_eV": 0.0, "states_at_fermi_level_per_eV_per_atom": 1.1, "unenhanced_sommerfeld_coefficient_mJ_per_K2_per_mol_of_atoms": 2.6, "density_g_per_cm3": 13.94, "volume_Å3_per_atom": 15.71, "magnetic_order": "none", "formation_energy_with_spin_orbit_eV_per_atom": -0.089, "band_gap_with_spin_orbit_eV": 0.0, "states_at_fermi_level_with_spin_orbit_per_eV_per_atom": 1.04, "dimensions_of_bonding": 3, "is_polar": false, "nearest_neighbours_Å": {"Pd–Pd": 2.74, "Pd–Pt": 2.75, "Pd–Bi": 2.83}, "neighbours": {"Pd1": "8 Pd at 2.76 to 2.87 Å, 3 Pt (1 at 2.78 and 2 at 2.81 Å) and 1 Bi at 2.83 Å [cuboctahedron]", "Pd2": "8 Pd at 2.74 to 2.85 Å, 3 Pt (2 at 2.79 and 1 at 2.81 Å) and 1 Bi at 2.85 Å [cuboctahedron]", "Pd3": "7 Pd at 2.74 to 2.87 Å, 3 Pt (1 at 2.75 and 2 at 2.81 Å) and 2 Bi at 2.86 Å [cuboctahedron]", "Pd4": "9 Pd at 2.76 to 2.87 Å, 1 Pt at 2.77 Å and 2 Bi at 2.83 Å [cuboctahedron]", "Pt": "10 Pd at 2.75 to 2.81 Å and 2 Pt at 2.77 Å [cuboctahedron]", "Bi": "12 Pd (6 at 2.83, 2 at 2.85 and 4 at 2.86 Å) [cuboctahedron]"}, "lowest_mixture_of_other_formulas": [{"formula": "Pd13Bi2", "space_group": "P-1", "share_of_atoms": 0.455, "formation_energy_eV_per_atom": -0.161, "structure_is_from": "our own calculations"}, {"formula": "PdPt", "space_group": "R-3m", "share_of_atoms": 0.364, "formation_energy_eV_per_atom": -0.04, "structure_is_from": "the Materials Project"}, {"formula": "Pd5Bi", "space_group": "C2/m", "share_of_atoms": 0.182, "formation_energy_eV_per_atom": -0.195, "structure_is_from": "Alexandria"}], "energy_above_that_mixture_meV_per_atom": 15}, "notes_on_the_results": {"notes": ["The relaxed crystal is itself among the listed phases, one from Alexandria.", "No lower state came from starting with parallel or opposed spins."]}, "run_times": {"relaxation_and_ground_state": ["The learned potential PET-MAD, first guess at the structure, which DFT may not use (11 atoms): 11 s on 4 vCPUs (AMD EPYC).", "Our DFT code, r²SCAN single point, 4 runs (11 atoms): from 15 s (200 k-points, light settings) to 19 s (240 k-points, light settings) on 4 vCPUs (AMD EPYC), summing to 67 s.", "Our DFT code, r²SCAN single point, 18 runs: from 9 s (11 atoms, 200 k-points, spin-polarised, light settings) to 37 s (22 atoms, 120 k-points, spin-polarised, light settings) on 16 vCPUs (AMD EPYC), summing to 5.1 min.", "Our DFT code, r²SCAN relaxation (11 atoms, 225 k-points, 5 steps): 12 s on 16 vCPUs (AMD EPYC).", "Our DFT code, r²SCAN single point with band energies (11 atoms, 280 k-points, bands at 398 k-points): 18 s on 16 vCPUs (AMD EPYC).", "Our DFT code, r²SCAN single point with density of states (11 atoms, 135 k-points, 1,080-point k-mesh for the density of states): 13 s on 16 vCPUs (AMD EPYC).", "Our DFT code, r²SCAN+SOC single point with density of states (11 atoms, 135 k-points, 1,080-point k-mesh for the density of states): 52 s on 16 vCPUs (AMD EPYC).", "Together these used 1.9 vCPU-hours."]}}